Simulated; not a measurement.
{"formula": "AlPSe2S2", "space_group": "P222", "property": "band gap", "method": {"name": "HSE06, without phonons or spin–orbit coupling, but for the values that name the coupling", "program": "dft", "known_error": "In our tests on 150 semiconductors to which it gave 1 to 4 eV, HSE06 missed the measured gap by 0.3 eV on average, and was up to about 1 eV too narrow in ionic ones."}, "notes": ["Coordinates of k are in the reciprocal axes of the conventional cell."], "caution": "The crystal's structure or ground state is in some doubt; see the notes after the results.", "values": {"band_gap_eV": 2.5, "gap_type": "indirect", "valence_top_at": "zone-boundary point k = (0.5, 0, 0)", "conduction_bottom_at": "zone-boundary point k = (0.5, 0.5, 0)", "least_direct_gap_eV": 2.82, "least_direct_gap_at": "zone-boundary point k = (0.5, 0.5, 0)", "band_gap_with_spin_orbit_eV": 2.51}, "structure": {"cell": {"a": 5.672, "b": 5.939, "c": 9.637}, "sites": [["Al", "1a", 0, 0, 0], ["Al", "1f", 0.5, 0, 0.5], ["P", "1b", 0.5, 0, 0], ["P", "1h", 0.5, 0.5, 0.5], ["Se", "4u", 0.275, 0.2716, 0.3749], ["S", "4u", 0.2748, 0.1989, 0.8847]], "relaxed_in": "r²SCAN+rVV10", "starting_structure": "a calculated one, made by putting other elements into a structure from the Materials Project or the Crystallography Open Database and relaxing it with the learned potential PET-OMat"}, "ground_state": {"method": "r²SCAN+rVV10", "program": "dft", "energy_above_hull_meV_per_atom": 35, "band_gap_eV": 1.81, "magnetic_order": "none"}, "notes_on_the_results": {"notes": ["The gap with spin–orbit coupling is HSE06's, plus the 0.01 eV that the coupling adds to the gap in r²SCAN on this structure.", "The remaining notes are on the crystal's structure and ground state.", "The crystal's relaxation moved far from the starting structure."]}, "run_times": {"this_property": ["HSE06 single point (12 atoms, 32 k-points): 19 s on 16 vCPUs (Intel Xeon).", "r²SCAN single point, 2 runs (12 atoms): 11 s (120 k-points) and 12 s (36 k-points) on 4 vCPUs (AMD EPYC).", "r²SCAN single point with band energies, 2 runs (12 atoms, 36 k-points): 17 s (bands at 26 k-points) and 22 s (bands at 67 k-points) on 4 vCPUs.", "r²SCAN+SOC single point with band energies (12 atoms, 36 k-points, with a search for the band edges over many further k-points): 52 s on 16 vCPUs (AMD EPYC).", "Together these used 23 vCPU-minutes.", "Of these, the runs added for a study of the band edges with spin–orbit coupling (methods run: r²SCAN, r²SCAN+SOC) used 18 vCPU-minutes.", "A calculation may also rest on runs that weren't added for it."]}}